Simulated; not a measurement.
{"material": "amorphous SiO₂/largely crystalline HfO₂ with an oxide layer of 75% Be and 25% Th", "family": "dipole layers between amorphous silica and largely crystalline hafnia", "design": {"dopant": "Be", "codopant": "Th", "share": 25}, "added_cations_1e14_per_cm2": {"Be": 5.44, "Th": 1.81}, "method": "Learned potentials made this structure. NEP89 quenched the two films, and PET-MAD relaxed them, and then, with every mass set to 25 u, melted the middle of the stack at 5000 K, held it at 3200 K for 4.5 ps, cooled it to 1400 K in 9 ps and then to 100 K, and relaxed it. r²SCAN in our DFT code at 500 eV (PAW, Γ point, dipole correction) then relaxed it for up to 12 steps, towards 0.12 eV/Å. Atoms tagged 0 stayed where the potentials put them, and those tagged 2 moved as one body. The undoped stacks' and crystalline oxides' values were calculated beforehand in our DFT code, with the same PAW files. A threshold shift is the vacuum step of a blank, which is the same stack with a layer of HfO₂, less this stack's.", "check_against_measurements": {"summary": "This method missed its check against measured shifts twice. At first, against the stack with no layer, only three of La, Al, Y, Mg and Sc had the right sign, where four were asked. The blank was brought in after that, and Ti, Ta, Sr and three lanthanides were tried, the last with Y standing in for them in the melt. Differences between layers were then 0.32 V off (root mean square), where 0.25 was allowed and predicting no change gives 0.44. Against the blank, ten of the 11 shifts were too negative, and two of the three measured as positive weren't reproduced. The most negative shift was about twice the largest reported for it, and for the four new elements with negative measured shifts, differences were no better than predicting none. So the check supports a large change's direction, and not its size. Most measured doses are unknown, and two values are inferred from abstracts. The other elements, and the gap, thickness and energy, are unchecked.", "properties": {"threshold shift": {"bar": "missed, with differences between layers 0.32 V off, where 0.25 was allowed and predicting no change gives 0.44, and two of three measured positive shifts not reproduced", "least_change_taken_as_resolved": "0.75 V"}}}, "limits": "There is no silicon channel, gate metal or fixed charge, and the layer was put at the interface by hand. The potentials have no explicit long-range electrostatics. PET-MAD's energies favour large dipoles more than r²SCAN's do, so it probably exaggerates differences between layers. The slab's free faces can set its gap. The melt's height is fixed by an assumed volume for each oxide, which the added thickness mostly repeats.", "zero_of_the_shifts": "The blank only adds HfO₂ to HfO₂, which should shift nothing, yet its vacuum step lies 0.26 ± 0.05 V from that of the stack with no layer, for an unknown cause. So the zero of these shifts is unsure by about that much, and those from the blank were mostly more negative than the measured ones. This layer's mean shift is negative from the blank and positive from the stack with no layer, so the calculation doesn't show which way it moves a threshold.", "cells": 127, "threshold_shift_V": {"mean": -0.109, "standard_error": 0.065}, "added_thickness_angstrom": {"mean": 1.645, "standard_error": 0.019}, "slab_gap_r2SCAN_plus_HSE06_opening_eV": {"mean": 5.029, "standard_error": 0.045}, "energy_per_cation_from_crystalline_oxide_eV": {"mean": 0.52, "standard_error": 0.032}, "single_cells_shifts_V": [1.45, 0.09, -2.25, 0.34, 0.35, 0.33, -0.04, 0.76, -0.55, -0.13, -0.21, -0.3, -0.35, 0.56, -0.51, -0.83, 0.52, 0.76, 0.4, -0.72, 0.87, 1.4, 0.14, 0.16, -0.31, -0.57, -0.42, 0.03, -0.5, -0.4, -1.27, -0.15, -1.21, 1.22, -0.13, -0.68, 0.3, 0.21, -0.21, 0.5, -2.22, 0.23, -0.26, -0.6, -0.35, 0.59, 0.47, -0.09, 0.78, 0.39, 1.45, -2.04, -1.1, -0.83, 0.56, -0.42, 0.29, 0.49, -0.28, 0.23, -0.19, 0.37, 0.53, 0.21, 0.45, 0.23, -0.14, 0.37, -0.26, 0.36, 0.95, 1.54, -0.0, -0.23, -0.0, -0.71, -0.63, -1.13, -1.05, -0.21, 0.84, -0.13, 0.44, -0.44, -1.67, -0.84, 0.02, -0.77, -0.33, -0.13, 0.2, -1.75, -0.86, -0.29, -0.32, -0.45, 0.37, -0.02, -0.75, 0.58, -1.14, -0.28, 0.25, 1.26, 0.35, -0.12, 0.23, -0.79, -0.27, 0.57, -0.68, 0.27, -0.87, -0.6, 0.92, 0.3, -0.22, -0.28, -0.85, 0.04, -0.01, 1.04, -0.11, -2.28, -0.04, -0.13, -0.51], "report": "Means over 127 cells, each ± its standard error. Learned potentials melted, quenched and relaxed them, and r²SCAN relaxed their middles further.\nLeft out: 1 because the gap was under 0.2 eV.\nThreshold shift from the blank: −0.11 ± 0.07 V. Single cells scatter by 0.73 V, with quartiles of −0.50, −0.13 and +0.36 V.\nThat is a dipole of −0.04 ± 0.02 D for each added cation, counted positive where the hafnia's side is positive.\nFrom the stack with no layer, the shift would be +0.16 ± 0.07 V. The check against measurements didn't settle which zero is better. The two zeros give opposite signs here.\nFormal ionic charges on the same atoms, with no electronic screening, would give −0.29 ± 0.27 V from the blank.\nIn 4 of the cells, HSE06 at fixed atoms moves the shift by +0.01 ± 0.03 V. That isn't included.\nNo measured shift was compared for Be.\nNo measured shift was compared for Th.\nBe: effective coordination number 3.2, with Be–O bonds of 1.58 Å. Of its oxygens, 48% also bind Si and 57% Hf. Its depths have a standard deviation of 2.1 Å.\nTh: effective coordination number 5.4, with Th–O bonds of 2.33 Å. Of its oxygens, 40% also bind Si and 63% Hf. Its depths have a standard deviation of 1.8 Å.\nAgainst the stack with no layer, Si–O–Si bridges change by −3.0 ± 0.2 a cell, and oxygens on just one Si by +6.1 ± 0.4. Against the blank, whose HfO₂ itself opens about two bridges, they change by −1.0 ± 0.2 and +2.0 ± 0.4.\nThickness added to the stack with no layer: +1.64 ± 0.02 Å. The melt was held 1.60 Å taller, by an assumed 22.1 Å³ for each added cation with its oxygen, so this thickness mostly repeats an input.\nGap of the whole slab: 5.03 ± 0.05 eV, against 5.09 in the blank. It is r²SCAN's mean of 3.98 eV, plus the 1.04 eV that HSE06 adds in 4 of the cells.\nIn r²SCAN the highest filled state lies 94% on O, with 30% in the two unmelted outer layers. In r²SCAN the lowest empty state lies 50% on Hf, 41% on O, 6% on Th, with 62% in the two unmelted outer layers. A state's shares are as our DFT code divides it among the atoms, and another division would give other shares.\nEnergy to take in a cation from BeO (space group 186, relaxed in r²SCAN in VASP) and ThO₂ (space group 225, relaxed in r²SCAN in VASP): +0.52 ± 0.03 eV. It includes what the fast quench leaves in the glass.\nr²SCAN's root mean square force on the melted atoms was 0.18 eV/Å before it relaxed them. The largest force left in a cell has a median of 0.10 eV/Å, and is at most 1.30.", "run_times": ["melt and quench of 2 cells with the learned potential PET-MAD, 64 runs (162 atoms): 2,350 to 7,315 s each on 4 vCPUs (AMD EPYC, Intel Xeon).", "r²SCAN relaxation in our DFT code, 128 runs (162 atoms): 141 to 1,270 s each on 16 vCPUs (AMD EPYC, Intel Xeon).", "HSE06 single point in our DFT code, 4 runs (162 atoms): 645 to 1,052 s each on 16 vCPUs (AMD EPYC, Intel Xeon)."]}